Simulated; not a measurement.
{"formula": "HfIr6Al5", "space_group": "Immm", "property": "electric field gradients and quadrupole couplings", "method": {"name": "r²SCAN", "program": "dft", "known_error": "These runs use's own PAW data, which differ from the ground state's."}, "notes": ["The gradients are for atoms at rest. Vzz is the tensor's principal value of largest size. A coupling is the size of eQVzz/h, for the isotope's tabulated quadrupole moment Q (Stone, IAEA, INDC(NDS)-0833, 2021). A site's number counts its element's sites in the structure's order.", "Spin–orbit coupling is left out, which can move the gradients at and beside Hf and Ir. In our tests it moved some heavy elements' by next to nothing, and Bi's in Bi₂Se₃ by over half."], "caution": "Some of these results are doubtful; see the notes after them.", "structure": {"cell": {"a": 4.191, "b": 6.456, "c": 12.579}, "sites": [["Hf", "2a", 0, 0, 0], ["Ir", "4h", 0, 0.2349, 0.5], ["Ir", "8l", 0, 0.2571, 0.1694], ["Al", "2d", 0.5, 0, 0.5], ["Al", "4i", 0, 0, 0.331], ["Al", "4j", 0.5, 0, 0.1668]], "relaxed_in": "r²SCAN", "starting_structure": "a calculated one from the Alexandria database"}, "values": {"sites": {"Hf": {"Vzz_1e21_V_per_m2": 1.45, "asymmetry": 0.76, "isotope": "177Hf", "quadrupole_coupling_size_MHz": 119, "highest_NQR_line_MHz": 23.9}, "Ir1": {"Vzz_1e21_V_per_m2": 7.74, "asymmetry": 0.07, "Vzz_axis": "along b", "isotope": "191Ir", "quadrupole_coupling_size_MHz": 153, "highest_NQR_line_MHz": 76.4}, "Ir2": {"Vzz_1e21_V_per_m2": 14.2, "asymmetry": 0.08, "Vzz_axis": "at 48° to its shortest bond (to Al)", "isotope": "191Ir", "quadrupole_coupling_size_MHz": 281, "highest_NQR_line_MHz": 141}, "Al1": {"Vzz_1e21_V_per_m2": -0.99, "asymmetry": 0.91, "isotope": "27Al", "quadrupole_coupling_size_MHz": 3.5, "highest_NQR_line_MHz": 0.939}, "Al2": {"Vzz_1e21_V_per_m2": -0.28, "asymmetry": 0.25, "isotope": "27Al", "quadrupole_coupling_size_MHz": 0.998, "highest_NQR_line_MHz": 0.296}, "Al3": {"Vzz_1e21_V_per_m2": -0.34, "asymmetry": 0.53, "isotope": "27Al", "quadrupole_coupling_size_MHz": 1.2, "highest_NQR_line_MHz": 0.344}}}, "ground_state": {"method": "r²SCAN", "program": "dft", "energy_above_hull_meV_per_atom": 40, "magnetic_order": "none"}, "notes_on_the_results": {"notes": ["By Löwdin's projections in the DFT code, Ir1's d orbitals hold 8.13 electrons, and dxy + dx²−y² − (dxz + dyz)/2 − dz² is −0.08, with z along the axis of Vzz; Ir2's d orbitals hold 8.17 electrons, and dxy + dx²−y² − (dxz + dyz)/2 − dz² is −0.07, with z along the axis of Vzz. These counts move charge from anions to cations, so they compare only between sites with like neighbours, and to about 0.03 electron. A positive imbalance makes Vzz more positive, but uneven p orbitals, which aren't counted, often outweigh it.", "The gradient at Ir1 and Ir2 is less sure than the known error says.", "At Hf, Al1, Al2 and Al3, a coarser mesh of k-points may change the gradient by up to a quarter, or by 0.04 × 10²¹ V/m² where it is small.", "Where the asymmetry is near 1, Vzz's sign and axis say little."]}, "run_times": {"this_property": ["r²SCAN single point with electric field gradients (12 atoms, 1,080 k-points): 46 s on 4 vCPUs (Intel Xeon).", "r²SCAN single point with electric field gradients on a coarser k-mesh as a check (12 atoms, 480 k-points): 23 s on 4 vCPUs (Intel Xeon).", "r²SCAN single point (12 atoms, 480 k-points): 41 s on 4 vCPUs (Intel Xeon).", "Together these used 7.3 vCPU-minutes."]}}